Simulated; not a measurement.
{"formula": "MnRh5S", "space_group": "P4/mmm", "property": "magnetic moments under pressure", "method": {"name": "r²SCAN, from cells of slightly less and more volume with the shape and atoms relaxed, at 0 K", "program": "dft", "known_error": "In our tests of r²SCAN on three strongly magnetic metals, the net moment's fall with pressure was within 12% of the measured one in two of them, but three times too small in YFe₂, and in 29 crystals whose d ln m/d ln V was 1 or more, another meta-GGA found no magnetic order in half, and typically differed by a factor of two in the rest."}, "notes": ["The remaining notes are on the crystal's structure and ground state.", "r²SCAN can give a metal moments that are too large, or that the real one lacks, and can choose the wrong order."], "values": {"log_moment_slope_with_log_volume": 0.66, "hydrostatic_bulk_modulus_GPa": 217}, "structure": {"cell": {"a": 3.854, "c": 6.579}, "sites": [["Mn", "1a", 0, 0, 0], ["Rh", "1c", 0.5, 0.5, 0], ["Rh", "4i", 0, 0.5, 0.2906], ["S", "1d", 0.5, 0.5, 0.5]], "relaxed_in": "r²SCAN", "starting_structure": "a calculated one from the Alexandria database"}, "ground_state": {"method": "r²SCAN", "program": "dft", "energy_above_hull_meV_per_atom": 79, "magnetic_order": "ferromagnetic"}, "notes_on_the_results": {"notes": ["With 2% less and more volume (steps of 0.02 in ln V), and the shape and atoms relaxed, in the same magnetic order, the pressure changes by +4.55 and −4.12 GPa, which is a bulk modulus of 217 GPa. Each 1% of volume changes a by 0.34% and c by 0.33%.", "The integral of the spin density's size, which is 0.66 μB per atom, changes by −1.35% when squeezed and by +1.29% when stretched, so d ln m/d ln V is 0.66. The net moment changes by −0.036 and +0.031 μB per formula unit."]}, "run_times": {"this_property": ["r²SCAN relaxation in a fixed cell, 5 runs (7 atoms, 968 k-points, spin-polarised): from 11 s (2 steps) to 22 s (3 steps) on 16 vCPUs (Intel Xeon), summing to 83 s."]}}